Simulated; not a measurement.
{"formula": "Sm2CoScO6", "space_group": "P2_1/c", "property": "point defect", "of": {"defect": "interstitial O"}, "method": {"name": "r²SCAN supercell at one k-point, searched from several starting structures in PBEsol, corrected for its size, and set against HSE06's band edges", "program": "VASP 6.6.1, with our DFT code for the band edges and the permittivity, and pydefect 0.10.1 for the correction"}, "notes": ["Charges from +2 to −2 were calculated, in a supercell of 80 atoms whose images lie 10.8 Å apart. There, at one mean-value k-point, away from Γ, VASP relaxed 15 defect structures with PBEsol, and then, with r²SCAN, the best at each charge that the defect held. A relaxation stops, often at its first step in the second functional, once it is predicted to gain under 4 meV more in the first or 8 meV in the second, and that gain is counted. One that runs out of steps may have up to 50 meV left. The size correction (after Kumagai and Oba) uses a static permittivity of 17.7 to 19.8 by axis.", "Aligned by the mean electrostatic potential, HSE06's valence-band top lies 1.56 eV below r²SCAN's, and its conduction-band bottom 0.74 eV above r²SCAN's, whose gap is 2.01 eV with the supercell's settings. The 4f electrons of Sm are held in the core, so any band edge, level or trapping that they would bring is left out. Unless it is said below, a deep level stays put while those edges move, so its depth changes by that edge's shift.", "O₂ is taken as no richer than at 1000 K and 1 bar, and all else is at 0 K.", "The remaining notes are on the crystal's structure and ground state.", "Sm is calculated as trivalent, with its 4f electrons held in the core, so their moment and levels are left out. Its PAW file is pslibrary's, regenerated with an added f projector that was set by agreement with VASP.", "Sm's empty 4f level may really lie below the conduction band, and narrow the gap.", "The gap in r²SCAN is usually too narrow, unless a real 4f level lies inside it."], "values": {"host_band_gap_eV": 4.3, "stable_charges": [0, -2], "further_charges_may_be_stable": true, "transition_levels": [{"charges": "0/-2", "above_valence_band_eV": 3.09, "below_conduction_band_eV": 1.21}], "formation_energy_with_fermi_level_at_valence_band_top_eV": {"0": 2.75, "-1": 5.91, "-2": 8.94}, "formation_energy_with_fermi_level_in_mid_gap_eV": 2.75, "growth_for_these_energies": {"favours_the_defect": "most", "chemical_potentials_from_elements_at_0_K_eV": {"O": -1.1}, "in_equilibrium_with": ["the phases into which the crystal would decompose, in its place", "O₂ gas at 1000 K and 1 bar"]}, "opposite_growth": {"chemical_potentials_from_elements_at_0_K_eV": {"O": -2.11}, "in_equilibrium_with": ["the phases into which the crystal would decompose, in its place", "solid SmCoO₃ from the Materials Project", "solid Sm₂O₃ from the Materials Project", "solid Co₃O₄ from the Materials Project"], "adds_to_formation_energy_eV": 1.01}, "capture_of_a_carrier": {"charge_before": -2, "captures": "hole", "zero_phonon_line_eV": 3.03, "relaxation_energy_eV": 1.04, "mean_phonon_energy_meV": 50, "huang_rhys_factor": 20.6, "classical_barrier_to_nonradiative_capture_eV": 0.95, "emission_peak_if_radiative_eV": 1.99, "emission_width_at_300_K_eV": 0.62}}, "structure": {"cell": {"a": 5.378, "b": 5.567, "c": 9.348, "beta": 124.58}, "sites": [["Sm", "4e", 0.2346, 0.0569, 0.7495], ["Co", "2a", 0, 0, 0], ["Sc", "2d", 0.5, 0, 0.5], ["O", "4e", 0.143, 0.2135, 0.4504], ["O", "4e", 0.2396, 0.6965, 0.4523], ["O", "4e", 0.3322, 0.0264, 0.2398]], "relaxed_in": "r²SCAN", "starting_structure": "a calculated one from the Alexandria database"}, "ground_state": {"method": "r²SCAN", "program": "our DFT code", "energy_above_hull_meV_per_atom": 9, "magnetic_order_without_4f_moments": "none"}, "notes_on_the_results": {"notes": ["The level (0/−2) takes more than one electron at once, but there the charge −1 lies 0.06 eV higher, so near that a negative U isn't shown.", "At a charge of −2, it has 1 Sc at 1.96 Å, 2 Sm at 2.08 to 2.16 Å and 3 O at 2.24 to 2.32 Å. At a charge of 0, it has 1 O at 1.49 Å.", "These energies put the crystal 9 meV per atom above its competing phases of other formulas, which is within the functional's error, so it is taken as level with them, which narrows the chemical potentials' range or fixes them. From its element at 0 K, whatever else that would form, it costs 1.10 eV less.", "At a charge of −2 the defect can capture a hole from the valence-band top, which frees 3.03 eV. The atoms then move, by 3.1 amu^½ Å in mass-weighted distance, and give 1.04 eV to phonons, so the emission peaks at 1.99 eV. Of that relaxation, 0.26 eV is the correction for the cell's size, mostly for the ions' polarisation beyond it. The motion and its forces are only those within the cell. By the forces that set off that motion, the phonons' mean energy is 50 meV, and so the Huang–Rhys factor is 21. That makes the band 0.54 eV wide at half its height in the cold, and 0.62 eV at 300 K. The two states' parabolas cross 0.95 eV up, which is the classical barrier to capture without light. Any error in HSE06's gap passes into these energies. This capture is at the level (−1/−2), 3.03 eV above the valence-band top and 1.27 eV below the conduction-band bottom. That isn't among the levels above, since the state at a charge of −1 misses being stable by 0.06 eV where it comes nearest. In that state, with one unpaired electron and 80% of the atoms' spin on two O, it has 3 O at 1.98 to 2.32 Å, 1 Sc at 2.00 Å and 2 Sm at 2.22 Å. Stiff modes rule the phonons' mean energy, so the Huang–Rhys factor is a lower bound. The hole is taken from its band's edge, though by this method it first traps itself in this crystal, by 0.42 eV, which would lower the zero-phonon line by as much. In our tests in GaN, this method's emission peaks were 0.15 to 0.9 eV too low.", "Each charge's spin was chosen at a k-point that splits degenerate levels, and in PBEsol unless another came close there, so a higher one may be the true one. Only its likeliest places were calculated, so a lower one may have been missed. Only the nearest neighbours are listed, so longer bonds may be left out. The host's Co may turn high-spin beside a defect, which wasn't sought, so lower states may have been missed. HSE06 may make the gap of a non-magnetic compound of Co far too wide, as it does pyrite's by over 1 eV, so levels may lie nearer one edge or both than is given. The edges' error also passes into the formation energies of charged states, and of those with a shallow or localised carrier."], "on_the_method": {"known_error": "This sort of defect wasn't checked systematically, but donors' levels deeper than 0.1 eV were 0.4 eV from measured ones on average, and anion vacancies' 0.6 eV; formation energies were 0.5 eV off for Schottky and Frenkel pairs, nearly all in halides, and a like calculation of neutral oxygen vacancies was 0.8 eV off."}}, "run_times": {"this_property": ["Our DFT code, r²SCAN single point (20 atoms, 36 k-points): 12 s on 4 vCPUs (Intel Xeon).", "Our DFT code, HSE06 single point with band energies (20 atoms, 54 k-points, bands at 3 k-points): 1.9 min on 16 vCPUs (AMD EPYC).", "Our DFT code, r²SCAN single point with band energies (20 atoms, 90 k-points, bands at 4 k-points): 24 s on 4 vCPUs (Intel Xeon).", "Our DFT code, r²SCAN DFPT Γ-point phonons, permittivity and Born charges with their ground state (20 atoms, 72 k-points, 288-point k-mesh for the field's response in a reduced basis): 17 min on 16 vCPUs (Intel Xeon).", "pydefect, finite-size charge corrections, 23 runs: 2 to 4 s each on 4 vCPUs (AMD EPYC), summing to 63 s.", "Its runs, timed or not, include those on the perfect crystal, and any on an element, but not those behind its hull of competing phases."]}}